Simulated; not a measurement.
{"formula": "CsAgBeCl4", "space_group": "P2_1/m", "property": "spin–orbit splittings at the band edges", "method": {"name": "r²SCAN with spin–orbit coupling", "program": "dft", "known_error": "In our tests on 11 semiconductors with no atom heavier than tellurium, r²SCAN's split-off energies were typically 5% under the measured ones (in Carrier and Wei, arXiv:cond-mat/0403409), while its gaps are usually too narrow, and its spin splittings have had only one test against measurement (Sakano et al., arXiv:1205.3005)."}, "notes": ["The bands, and so the gap, were made self-consistent with spin–orbit coupling, with no atom moved.", "The crystal has an inversion, which with time reversal keeps every level twofold, so no band's spins are split.", "Coordinates of k are in the reciprocal axes of the conventional cell.", "The remaining notes are on the crystal's structure and ground state.", "r²SCAN+rVV10 puts Cu's and Ag's filled d levels too high, so such a compound's gap is typically 1 to 2 eV too narrow, and can close."], "structure": {"cell": {"a": 5.848, "b": 6.928, "c": 9.014, "beta": 106.43}, "sites": [["Cs", "2e", 0.2355, 0.25, 0.3972], ["Ag", "2e", 0.6544, 0.25, 0.9866], ["Be", "2e", 0.1411, 0.25, 0.7968], ["Cl", "2e", 0.0987, 0.25, 0.0099], ["Cl", "2e", 0.8339, 0.25, 0.628], ["Cl", "4f", 0.3412, 0.0122, 0.777]], "relaxed_in": "r²SCAN+rVV10", "starting_structure": "a calculated one from the Alexandria database"}, "values": {"r²SCAN_gap_without_the_coupling_eV": 4.06, "r²SCAN_gap_with_the_coupling_eV": 4.03, "valence_top_at": "near k = (0.5, 0.33, 0)", "conduction_bottom_at": "Γ", "valence_spin_splitting_meV": 0, "valence_spin_splitting_coefficient_α_eV_Å": 0, "conduction_spin_splitting_meV": 0, "conduction_spin_splitting_coefficient_α_eV_Å": 0}, "ground_state": {"method": "r²SCAN+rVV10", "program": "dft", "energy_above_hull_meV_per_atom": 10, "magnetic_order": "none"}, "notes_on_the_results": {"notes": ["Without the coupling, neither edge is a threefold level that lies clear of the other bands, so no split-off energy is given."]}, "run_times": {"this_property": ["r²SCAN single point (14 atoms, 30 k-points): 18 s on 4 vCPUs (Intel Xeon).", "r²SCAN single point (14 atoms, 120 k-points): 8 s on 16 vCPUs (Intel Xeon).", "r²SCAN single point with band energies (14 atoms, 30 k-points, bands at 75 k-points): 9 s on 16 vCPUs (Intel Xeon).", "r²SCAN single point with band energies (14 atoms, 30 k-points, bands at 18 k-points): 19 s on 4 vCPUs (Intel Xeon).", "r²SCAN+SOC single point with band energies (14 atoms, 30 k-points, with a search for the band edges over many further k-points): 23 s on 16 vCPUs (Intel Xeon).", "Together these used 13 vCPU-minutes."]}}